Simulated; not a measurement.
{"formula": "Tc2Cl8F", "space_group": "C2/m", "property": "band gap", "method": {"name": "HSE06, without phonons or spin–orbit coupling", "program": "dft", "known_error": "In our one test on a magnet of a 4d or 5d metal HSE06's gap was about 2 eV wider than the measured one, and in 44 magnetic insulators of 3d metals it missed by 0.7 eV on average."}, "notes": ["Whether the gap is direct is judged in the zone of the magnetic cell, which is twice as large as the crystal's primitive cell and folds its bands.", "The remaining notes are on the crystal's structure and ground state.", "Without a U, r²SCAN+rVV10 can turn an insulating oxide or halide with moments into a metal.", "r²SCAN+rVV10 can give a metal moments that are too large, or that the real one lacks, and can choose the wrong order."], "structure": {"cell": {"a": 10.801, "b": 7.815, "c": 6.785, "beta": 101.31}, "sites": [["Tc", "4i", 0.0813, 0, 0.2941], ["Cl", "4i", 0.144, 0, 0.6438], ["Cl", "4i", 0.2764, 0, 0.2344], ["Cl", "8j", 0.0618, 0.2896, 0.2858], ["F", "2a", 0, 0, 0]], "relaxed_in": "r²SCAN+rVV10", "starting_structure": "a calculated one from the Alexandria database"}, "values": {"band_gap_eV": 0.15, "gap_type": "indirect", "least_direct_gap_eV": 0.39}, "ground_state": {"method": "r²SCAN+rVV10", "program": "dft", "energy_above_hull_meV_per_atom": 51, "band_gap_eV": 0.0, "magnetic_order": "antiferromagnetic"}, "notes_on_the_results": {"notes": ["The remaining notes are on the crystal's structure and ground state.", "The ground state's Fermi level lies about 0.3 eV below a gap of about 1.0 eV, with 2 holes between them for every 22 atoms."]}, "run_times": {"this_property": ["HSE06 single point with band energies, 3 runs (22 atoms, 30 k-points, bands at 5 k-points, spin-polarised): 1.8 to 2.4 min each on 32 vCPUs (Intel Xeon), summing to 6.1 min.", "PBEsol+U single point, 2 runs (22 atoms, 9 k-points, spin-polarised): 8 to 11 s each on 4 vCPUs (Intel Xeon).", "PBEsol+U search for the lowest filling of the orbitals (22 atoms, 9 k-points, spin-polarised, light settings): 26 s on 4 vCPUs (Intel Xeon).", "Together these used 3.3 vCPU-hours."]}}